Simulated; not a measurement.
{"material": "amorphous Sb₄₂Se₅₈", "family": "infrared chalcogenide glasses", "design": {"base": "Se", "second": "Sb", "second_percent": 42, "third": null, "third_percent": 0, "fourth": null, "fourth_percent": 0}, "nominal_atomic_percent": {"Sb": 42.0, "Se": 58.0}, "method": "One cell of this glass, which learned potentials quenched from the melt and DFT then relaxed. One cell's values scatter about the glass's. The melts were cooled under a load, which was chosen to bring six trial glasses near their measured densities. So fast a quench leaves more disorder than a real glass has, and the composition may really crystallise or unmix. VASP then calculated the cells in r²SCAN+rVV10 at one k-point, without spin. A cell counts as relaxed if no force is over 0.15 eV/Å. A learned potential proposes how the ions follow a strain or a field, and directions in which it slides are pinned. That can leave one cell's modulus a fifth too high. The moduli are Voigt's averages, an upper bound. Neighbours are counted within 0.4 Å of the sum of their covalent radii but not across four-membered rings, and their means are over the atoms. The mean bond length averages each kind of bond's median. The formation energy is from the elements' crystals and molecules, whose runs had their own cutoff and k-meshes, with no correction. The electrons' responses are plain r²SCAN's. The spectrum is of independent electrons on a finer mesh, with the empty bands raised by HSE06's shift. Tauc's line is fitted where α is 100,000 to 400,000 per cm. The index is at 1550 nm, from that spectrum alone. The index leaves out the defects' absorption, below the Tauc gap or under 0.25 eV in r²SCAN. A nearly gapless cell's index can be a fifth from the others'.", "check_against_measurements": {"summary": "Against measurements on chalcogenide films and glasses, this method's mean error, and its root-mean-square error in a change, were: density 3% low and 4% (32 cases, and 1 with no value); Young's modulus 14% low and 20% (32 cases); index 7% high and 11% (18 cases); dielectric constant κ 4% high and 24% (8 cases, and 2 with no value); Tauc gap 22% low and 29% (27 cases). Over amorphous materials of all sorts, they were 1% high and 2% for 50 bond lengths, and 1% high and 13% for 53 coordination numbers. Between like materials the Tauc gap did no better than predicting no change. There were too few cases to judge dielectric constant κ. No formation energy or thermal conductivity was compared.", "properties": {"density": {"bar": "met", "least_change_taken_as_resolved": "10%"}, "Young's modulus": {"bar": "missed, with an error in a change of 20%, against a bar of 13% and 44% for predicting no change", "least_change_taken_as_resolved": "22%"}, "refractive index": {"bar": "missed, with an error in a change of 11%, against a bar of 3.5% and 22% for predicting no change", "least_change_taken_as_resolved": "13%"}, "mean bond length": {"bar": "missed, with an error in a change of 2.7% among films, against a bar of 2% and 22% for predicting no change", "least_change_taken_as_resolved": "4%"}, "mean coordination number": {"bar": "missed, with an error in a change of 13% (15% among films), against a bar of 10% and 69% for predicting no change", "least_change_taken_as_resolved": "17%"}}, "failed": {"Tauc gap, between like materials": "an error in a change of 29%, against a bar of 9% and 24% for predicting no change"}}, "atoms_in_the_cell": {"Sb": 42, "Se": 58}, "density_g_per_cm3": 5.232, "youngs_modulus_gpa": 19.662, "mean_coordination": 2.58, "mean_bond_length_angstrom": 2.65, "formation_energy_ev_per_atom": -0.17, "static_dielectric_constant": 27.889, "refractive_index": 3.495, "tauc_gap_ev": 1.184, "bulk_modulus_gpa": 16.958, "shear_modulus_gpa": 7.523, "electronic_dielectric_constant": 11.531, "hse06_gap_between_levels_at_gamma_ev": 0.947, "failures": [], "structure_from_the_learned_potential": {"cubic_cell_side_angstrom": 14.465, "positions_angstrom": {"Sb": [[3.167, 10.164, 6.014], [13.571, 13.482, 13.364], [9.773, 3.708, 2.282], [1.215, 13.582, 9.776], [8.901, 12.473, 14.063], [12.629, 3.206, 14.044], [7.511, 8.221, 1.449], [7.185, 6.918, 12.497], [10.94, 1.526, 6.899], [9.779, 5.926, 6.184], [8.096, 1.722, 9.717], [4.504, 7.213, 3.145], [10.418, 11.049, 3.667], [4.804, 11.67, 9.54], [12.475, 10.452, 14.431], [2.71, 6.269, 12.396], [6.298, 10.31, 12.942], [12.564, 0.15, 3.359], [7.059, 0.745, 1.89], [7.643, 13.276, 4.892], [9.5, 5.999, 9.663], [13.187, 4.788, 6.536], [13.799, 4.186, 2.853], [1.189, 9.592, 2.548], [6.081, 4.772, 5.713], [1.409, 7.109, 4.266], [3.063, 3.329, 9.095], [4.742, 2.226, 11.381], [14.284, 7.318, 14.352], [2.566, 4.815, 6.06], [5.268, 0.954, 7.129], [6.936, 9.755, 6.638], [2.026, 3.159, 0.033], [12.946, 11.014, 10.416], [8.851, 3.297, 13.103], [11.061, 10.337, 7.279], [3.042, 7.913, 8.811], [2.141, 0.141, 2.659], [14.094, 12.027, 5.457], [4.276, 13.651, 13.886], [11.694, 1.252, 10.679], [13.879, 6.511, 10.376]], "Se": [[7.717, 2.608, 3.554], [12.983, 8.621, 1.84], [3.761, 1.799, 1.429], [7.714, 10.738, 4.215], [4.595, 6.838, 6.322], [5.539, 12.002, 6.776], [1.673, 5.292, 1.545], [11.0, 8.934, 5.097], [11.203, 3.786, 11.815], [2.317, 11.316, 8.884], [5.487, 13.961, 3.519], [2.241, 12.781, 0.793], [12.082, 5.388, 0.8], [0.538, 5.776, 8.142], [0.71, 4.674, 11.797], [12.832, 2.299, 8.6], [8.724, 10.521, 8.328], [5.087, 7.847, 0.604], [9.314, 3.542, 7.303], [9.12, 13.735, 2.667], [3.969, 11.407, 12.433], [14.037, 0.166, 5.483], [6.675, 11.617, 0.708], [7.8, 6.634, 7.737], [7.969, 11.836, 11.672], [2.76, 0.95, 7.635], [8.647, 6.319, 0.088], [1.768, 9.124, 0.101], [0.604, 11.851, 11.9], [5.931, 0.222, 9.574], [7.056, 7.012, 3.755], [14.051, 1.084, 11.773], [9.514, 14.407, 8.468], [0.789, 8.931, 6.024], [13.305, 6.44, 4.314], [10.788, 12.551, 5.791], [4.146, 4.237, 13.375], [13.425, 12.122, 2.845], [5.301, 9.122, 9.625], [11.479, 12.577, 11.978], [9.938, 10.192, 0.369], [10.733, 1.724, 0.699], [4.144, 3.655, 4.368], [5.57, 3.476, 8.084], [4.112, 5.927, 10.189], [3.981, 9.785, 3.453], [11.374, 7.086, 7.97], [12.607, 8.655, 12.603], [13.392, 12.918, 8.644], [2.207, 12.418, 5.215], [2.863, 0.6, 12.165], [1.157, 8.422, 10.715], [8.47, 0.908, 12.197], [0.472, 3.23, 5.302], [9.094, 8.06, 11.144], [14.364, 1.255, 1.703], [7.354, 4.533, 11.293], [11.493, 3.197, 4.136]]}}, "structure_relaxed_by_dft": {"cubic_cell_side_angstrom": 14.544, "positions_angstrom": {"Sb": [[2.996, 10.311, 6.035], [13.538, 13.684, 13.308], [9.517, 4.279, 3.294], [1.162, 13.689, 10.028], [8.921, 12.54, 14.047], [12.902, 3.135, 13.917], [7.604, 8.235, 1.499], [7.197, 6.668, 12.569], [10.736, 1.457, 6.66], [10.047, 5.442, 5.996], [8.197, 1.663, 9.798], [4.558, 7.208, 3.322], [10.279, 10.621, 3.735], [4.664, 11.779, 9.588], [12.533, 10.267, 14.274], [3.087, 6.578, 12.468], [6.221, 10.414, 13.057], [12.638, 0.327, 2.954], [7.279, 0.95, 2.079], [7.941, 13.375, 4.919], [9.775, 6.248, 9.621], [13.402, 4.741, 6.752], [14.036, 4.138, 2.929], [0.853, 9.668, 2.382], [6.131, 4.793, 5.83], [1.333, 7.415, 4.221], [3.008, 3.346, 8.619], [4.844, 2.326, 11.626], [14.252, 7.013, 0.034], [2.548, 4.903, 6.077], [5.562, 0.995, 7.312], [7.038, 9.812, 6.753], [2.212, 3.279, 14.536], [12.508, 11.019, 10.127], [9.275, 3.235, 13.263], [11.147, 10.22, 7.433], [2.897, 7.998, 8.865], [2.347, 0.317, 2.674], [14.009, 12.142, 5.058], [4.345, 13.884, 13.917], [11.809, 0.369, 10.122], [13.802, 6.8, 10.479]], "Se": [[7.802, 2.51, 4.128], [12.855, 8.752, 1.883], [3.991, 1.891, 1.358], [7.589, 10.834, 4.28], [4.682, 6.919, 6.33], [5.577, 12.023, 6.946], [1.758, 5.209, 1.763], [10.6, 8.594, 5.227], [11.362, 4.199, 12.08], [2.189, 11.482, 8.878], [5.699, 14.162, 3.597], [2.597, 12.869, 1.05], [12.224, 5.013, 1.129], [0.634, 5.671, 8.468], [0.816, 5.319, 12.453], [12.448, 2.38, 8.427], [8.826, 10.653, 8.439], [5.161, 8.063, 0.753], [9.078, 3.383, 7.267], [9.248, 13.838, 2.66], [3.923, 11.532, 12.612], [13.886, 0.191, 5.261], [6.737, 11.72, 0.714], [8.25, 6.709, 7.523], [7.807, 12.028, 11.738], [3.032, 0.936, 7.332], [8.668, 6.255, 0.13], [1.556, 9.03, 14.528], [0.672, 12.141, 12.021], [5.939, 0.298, 9.883], [7.14, 7.094, 3.821], [13.914, 1.128, 11.625], [9.351, 14.351, 8.39], [0.628, 9.051, 6.109], [13.456, 6.383, 4.353], [10.781, 12.394, 5.578], [4.353, 4.497, 13.587], [13.355, 12.375, 2.479], [5.116, 9.226, 9.781], [11.45, 12.638, 11.94], [9.968, 10.188, 14.538], [11.257, 1.342, 0.16], [4.215, 3.66, 4.496], [5.642, 3.536, 8.237], [4.012, 5.926, 10.087], [3.835, 9.739, 3.562], [11.799, 7.655, 8.6], [12.449, 8.07, 12.844], [13.356, 13.057, 8.694], [2.061, 12.551, 5.134], [2.845, 0.791, 12.308], [1.035, 8.697, 10.668], [9.237, 0.915, 12.04], [0.562, 3.086, 5.756], [8.789, 8.126, 11.093], [0.17, 1.336, 1.481], [7.666, 4.388, 11.383], [11.633, 3.125, 4.33]]}}, "run_times": ["melt and quench on a learned NEP in LAMMPS, and an anneal on PET-MAD-S 1.6, 6 runs (100 atoms): 662 to 913 s each on 4 vCPUs (Intel Xeon).", "r²SCAN+rVV10 relaxation in VASP, 5 runs (100 atoms): 986 to 2,058 s each on 16 vCPUs (AMD EPYC, Intel Xeon).", "r²SCAN response to a field in VASP, 4 runs (100 atoms): 1,346 to 2,521 s each on 16 vCPUs (AMD EPYC, Intel Xeon).", "r²SCAN+rVV10 force constants in VASP, 4 runs (100 atoms): 414 to 685 s each on 16 vCPUs (AMD EPYC, Intel Xeon).", "r²SCAN+rVV10 elastic constants in VASP, 5 runs (100 atoms): 738 to 997 s each on 16 vCPUs (AMD EPYC, Intel Xeon).", "HSE06 levels in VASP, 4 runs (100 atoms): 168 to 626 s each on 16 vCPUs (AMD EPYC, Intel Xeon).", "r²SCAN optical spectrum in VASP, 4 runs (100 atoms): 338 to 1,038 s each on 16 vCPUs (AMD EPYC, Intel Xeon)."]}